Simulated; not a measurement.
{"formula": "TlPbNpCl6", "space_group": "P-31c", "property": "relaxed structure and formation energy", "method": {"name": "r²SCAN+U (U = 1 eV on Np)", "program": "dft", "known_error": "On 18 oxides and halides of Np and Pu in our tests, each left out of the fit of its elements' energies, it missed measured formation enthalpies by 0.04 eV per atom on average, but, partly against estimated enthalpies, it put some halides 0.05 to 0.27 too low."}, "notes": ["A learned potential took the relaxation's first steps, and DFT finished it. No distortion of lower symmetry was looked for, except any that an order of spins or orbitals brings, so the crystal may be unstable against one.", "The values with spin–orbit coupling rest on a further run, with no atom moved and the spins started along c. All the others leave it out. Without spin–orbit coupling, the formation energy of a compound of Pb or Bi is probably too low.", "The hull is built from a list of measured and predicted phases of these elements, in the same method. Most of those were relaxed by a learned potential and then loosely by DFT, which in a few left the potential's cell as it was.", "The energies of the metals with a U, and of O₂, F₂ and Cl₂, each have a shift that is fitted to measured formation enthalpies.", "In our tests on halides, partly against estimated enthalpies, the method favoured trivalent Np too much, by up to 0.25 eV per atom, which bears on the energy above the hull.", "The formation energy is relative to hcp Tl, fcc Pb, Np's fitted energy and Cl₂'s fitted energy.", "Our list of phases has no other structure of this formula, so none was compared.", "The moments on neptunium are the spins alone, without the orbital moment, which opposes the spin and is usually as large or larger. The real moments on neptunium, and their order, may be quite different, or they may vanish.", "Neptunium has no stable isotope, so this crystal is radioactive.", "The formation energy isn't corrected for spin–orbit coupling.", "In our tests on NpO₂ and PuO₂, the gap in r²SCAN+U was 0.9 to 1.4 eV too narrow (against the measured gaps in McCleskey et al., J. Appl. Phys. 113, 013515, 2013).", "With spin–orbit coupling a gap in r²SCAN+U is usually too narrow, so it needn't be nearer the real one than the gap without.", "r²SCAN+U can choose the wrong magnetic order, or give one to a crystal that really has none."], "caution": "Some of these results are doubtful; see the notes after them.", "values": {"formation_energy_eV_per_atom": -1.771, "energy_above_hull_meV_per_atom": 60, "band_gap_eV": 2.77, "gap_is_direct": true, "least_direct_gap_eV": 2.77, "density_g_per_cm3": 4.53, "volume_Å3_per_atom": 35.1, "magnetic_order": "ferromagnetic", "kind_of_order_is_decided_in_this_method": false, "net_moment_μB_per_formula_unit": 4.0, "band_gap_with_spin_orbit_eV": 2.14, "dimensions_of_bonding": 3, "is_polar": false, "nearest_neighbours_Å": {"Np–Cl": 2.76, "Pb–Cl": 2.9, "Tl–Cl": 3.23}, "neighbours": {"Tl": "6 Cl at 3.23 Å [TlCl₆ octahedron, angles 87 to 93°]", "Pb": "6 Cl at 2.90 Å [PbCl₆ octahedron, angles 80 to 95°]", "Np": "6 Cl at 2.76 Å [NpCl₆ octahedron, angles 84 to 94°]", "Cl": "1 Np at 2.76 Å, 1 Pb at 2.90 Å and 1 Tl at 3.23 Å"}, "lowest_mixture_of_other_formulas": [{"formula": "TlPb2Cl5", "space_group": "P2_1/c", "share_of_atoms": 0.444, "formation_energy_eV_per_atom": -1.349, "structure_is_from": "the Materials Project"}, {"formula": "NpCl3", "space_group": "P6_3/m", "share_of_atoms": 0.333, "formation_energy_eV_per_atom": -2.461, "structure_is_from": "the Materials Project"}, {"formula": "Tl2NpCl5", "space_group": "Pnma", "share_of_atoms": 0.222, "formation_energy_eV_per_atom": -1.848, "structure_is_from": "Alexandria"}], "energy_above_that_mixture_meV_per_atom": 60}, "structure": {"cell": {"a": 7.407, "c": 13.298}, "sites": [["Tl", "2b", 0, 0, 0], ["Pb", "2c", "1/3", "2/3", 0.25], ["Np", "2d", "2/3", "1/3", 0.25], ["Cl", "12i", 0.0144, 0.3741, 0.6317]], "relaxed_in": "r²SCAN+U (U = 1 eV on Np)", "before_relaxation": {"source": "a calculated one from the Alexandria database", "space_group": "P-31c", "cell": {"a": 7.468, "c": 13.424}, "sites": [["Tl", "2b", 0, 0, 0], ["Pb", "2c", "1/3", "2/3", 0.25], ["Np", "2d", "2/3", "1/3", 0.25], ["Cl", "12i", 0.0178, 0.3736, 0.6358]]}}, "notes_on_the_results": {"notes": ["Through its 6 Cl, Tl shares corners with 6 Pb and 6 Np. Through its 6 Cl, Pb shares edges with 3 Np, and corners with 6 Tl. Through its 6 Cl, Np shares edges with 3 Pb, and corners with 6 Tl.", "The magnetic order is undecided, since the lowest states are too close to rank with confidence. The spins lie 7.4 Å or more apart and hardly couple, so they would be paramagnetic at all but the lowest temperatures.", "Occupations of the f shells' natural orbitals, out of 1 for each spin, with U = 1 eV on Np: Np, majority 1.00 × 4, 0.04 × 2, 0.01 and minority 0.03 × 3, 0.01 × 3, 0.00. These 5f orbitals are found without spin–orbit coupling, which would mix them, so the real states are combinations of them.", "The electrons with a U may settle in several states, and this is the lowest that a search found in this cell.", "The band gap is direct, at Γ. Both edges of the gap belong to the majority spin."]}, "run_times": {"relaxation_and_ground_state": ["The learned potential PET-OMat, first guess at the structure, which DFT may not use (18 atoms): 9 s on 4 vCPUs (Intel Xeon).", "r²SCAN+U single point, 7 runs (18 atoms, spin-polarised): from 52 s (12 k-points, light settings) to 1.8 min (32 k-points, light settings) on 4 vCPUs (Intel Xeon), summing to 9.3 min.", "r²SCAN+U single point, 4 runs (36 atoms, spin-polarised, light settings): from 21 s (9 k-points) to 81 s (16 k-points) on 16 vCPUs (Intel Xeon), summing to 3.6 min.", "r²SCAN+U search for the lowest filling of the orbitals, 2 runs (18 atoms, 2×2×2 k-mesh, spin-polarised, light settings): 20 to 38 s each on 4 vCPUs.", "r²SCAN+U relaxation, 3 runs (18 atoms, spin-polarised): from 87 s (75 k-points, 2 steps) to 2.5 min (18 k-points, 9 steps) on 16 vCPUs (Intel Xeon), summing to 5.8 min.", "r²SCAN+U single point with band energies, 3 runs (18 atoms, spin-polarised): from 11 s (12 k-points, bands at 8 k-points) to 70 s (75 k-points, bands at 24 k-points) on 16 vCPUs, summing to 2.0 min.", "r²SCAN+U+SOC single point with band energies, 2 runs (18 atoms, 12 k-points): 3.4 min (bands at 8 k-points) and 4.8 min (with a search for the band edges over many further k-points) on 16 vCPUs.", "Together these used 6.0 vCPU-hours."]}}